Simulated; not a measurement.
{"formula": "La2PdIn", "space_group": "P4/mmm", "property": "plasma frequency and Fermi velocity", "method": {"name": "r²SCAN", "program": "The DFT code and BoltzTraP2 26.3.1", "known_error": "In our tests on 28 metals, its plasma frequencies missed the measured ones by 13% in the median and were mostly too high, most of all in the magnets Fe and FeSn, at 1.7 and 2.6 times the measured."}, "notes": ["BoltzTraP2 interpolated the bands from 1092 irreducible k-points. The sums over the Fermi surface are at 300 K, without spin–orbit coupling. The plasma frequency is Drude's, unscreened. All electrons are taken to have one mean free path λ, which isn't calculated. Correlations that make electrons heavier are left out."], "values": {"plasma_frequency_eV": 3.87, "rms_fermi_velocity_1e5_m_per_s": 4.43, "resistivity_times_mean_free_path_1e-16_ohm_m2": 16.2, "lowest_plasma_frequency_eV": 3.41, "highest_plasma_frequency_eV": 4.08, "resistivity_times_mean_free_path_along_best_axis_1e-16_ohm_m2": 14.1, "resistivity_times_mean_free_path_along_worst_axis_1e-16_ohm_m2": 23.2}, "structure": {"cell": {"a": 3.705, "c": 8.084}, "sites": [["La", "2g", 0, 0, 0.2212], ["Pd", "1c", 0.5, 0.5, 0], ["In", "1d", 0.5, 0.5, 0.5]], "relaxed_in": "r²SCAN", "starting_structure": "a calculated one from the Alexandria database"}, "ground_state": {"method": "r²SCAN", "program": "dft", "energy_above_hull_meV_per_atom": 68, "magnetic_order": "none"}, "notes_on_the_results": {"notes": ["The plasma frequency is 4.08 eV in the ab plane and 3.41 along c, with a root mean square of 3.87. On their own k-mesh, these sums have 0.81 states per eV and atom at the Fermi level.", "The resistivity times λ is 14.1 × 10⁻¹⁶ Ω m² in the ab plane and 23.2 along c, with a harmonic mean of 16.2."]}, "run_times": {"this_property": ["r²SCAN single point with band energies, 6 runs (4 atoms, 384 k-points): from 10 s (bands at 75 k-points) to 21 s (bands at 440 k-points) on 4 vCPUs (AMD EPYC), summing to 88 s.", "r²SCAN single point with band energies (4 atoms, 384 k-points, bands at 1,092 k-points): 11 s on 16 vCPUs (AMD EPYC).", "BoltzTraP2, band interpolation and Boltzmann transport, 4 runs (4 atoms, 5 bands): from 5 s (75 irreducible k-points) to 11 s (1,092 irreducible k-points) on 4 vCPUs (AMD EPYC), summing to 28 s.", "Together these used 11 vCPU-minutes."]}}